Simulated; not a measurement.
{"formula": "Ba2Cu2Cd2S5", "space_group": "C2/m", "property": "band gap", "method": {"name": "HSE06, without phonons or spin–orbit coupling, but for the values that name the coupling", "program": "dft", "known_error": "In our tests on 80 compounds of Cu or Ag, HSE06 missed the measured gap by 0.35 eV on average, and was usually too narrow."}, "values": {"band_gap_eV": 2.19, "gap_type": "direct", "valence_top_at": "Γ", "conduction_bottom_at": "Γ", "least_direct_gap_eV": 2.19, "band_gap_with_spin_orbit_eV": 2.18}, "measured": ["Measured: band gap 2.21 eV (UV-vis diffuse reflectance)."], "structure": {"cell": {"a": 14.717, "b": 4.102, "c": 9.204, "beta": 113.58}, "sites": [["Ba", "4i", 0.3298, 0, 0.8038], ["Cu", "4i", 0.3759, 0, 0.4533], ["Cd", "4i", 0.0503, 0, 0.7572], ["S", "2a", 0, 0, 0], ["S", "4i", 0.1285, 0, 0.4409], ["S", "4i", 0.3369, 0, 0.1852]], "relaxed_in": "r²SCAN", "starting_structure": "a calculated one from the Open Quantum Materials Database"}, "ground_state": {"method": "r²SCAN", "program": "dft", "energy_above_hull_meV_per_atom": 9, "band_gap_eV": 1.49, "magnetic_order": "none"}, "notes_on_the_results": {"notes": ["The gap with spin–orbit coupling is HSE06's, less the 0.01 eV that the coupling takes from the gap in r²SCAN on this structure."]}, "run_times": {"this_property": ["HSE06 single point with band energies (11 atoms, 60 k-points, bands at 6 k-points): 28 s on 16 vCPUs (AMD EPYC).", "r²SCAN+SOC single point with band energies (11 atoms, 36 k-points, with a search for the band edges over many further k-points): 14 s on 16 vCPUs (AMD EPYC).", "Together these used 11 vCPU-minutes.", "Of these, the runs added for a study of the band edges with spin–orbit coupling (methods run: r²SCAN+SOC) used 3.7 vCPU-minutes.", "A calculation may also rest on runs that weren't added for it."]}}